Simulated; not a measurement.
{"formula": "CaLaNi4Sn2", "space_group": "P-6m2", "property": "electric field gradients and quadrupole couplings", "method": {"name": "r²SCAN", "program": "our DFT code", "known_error": "In our tests on 74 crystals, 83 quadrupole couplings of various elements lay typically 10% from the measured ones, and within 25% four times in five, though small ones can be far off."}, "notes": ["The gradients are for atoms at rest. Vzz is the tensor's principal value of largest size. A coupling is the size of eQVzz/h, for the isotope's tabulated quadrupole moment Q (Stone, IAEA, INDC(NDS)-0833, 2021). A site's number counts its element's sites in the structure's order.", "Spin–orbit coupling is left out, which can move the gradients at and beside Sn. In our tests it moved some heavy elements' by next to nothing, and Bi's in Bi₂Se₃ by over half."], "caution": "Some of these results are doubtful; see the notes after them.", "values": {"sites": {"Ca": {"Vzz_1e21_V_per_m2": -2.92, "asymmetry": 0.0, "isotope": "43Ca", "quadrupole_coupling_size_MHz": 2.88, "highest_NQR_line_MHz": 0.618}, "La": {"Vzz_1e21_V_per_m2": -11.0, "asymmetry": 0.0, "Vzz_axis": "along c (towards a neighbouring Ni)", "isotope": "139La", "quadrupole_coupling_size_MHz": 54.7, "highest_NQR_line_MHz": 11.7}, "Ni1": {"Vzz_1e21_V_per_m2": 3.45, "asymmetry": 0.0, "isotope": "61Ni", "quadrupole_coupling_size_MHz": 13.5, "highest_NQR_line_MHz": 6.76}, "Ni2": {"Vzz_1e21_V_per_m2": 5.37, "asymmetry": 0.0, "isotope": "61Ni", "quadrupole_coupling_size_MHz": 21.0, "highest_NQR_line_MHz": 10.5}, "Sn": {"Vzz_1e21_V_per_m2": 17.7, "asymmetry": 0.0}}}, "structure": {"cell": {"a": 4.353, "c": 9.687}, "sites": [["Ca", "1a", 0, 0, 0], ["La", "1d", "1/3", "2/3", 0.5], ["Ni", "2g", 0, 0, 0.2938], ["Ni", "2h", "1/3", "2/3", 0.2112], ["Sn", "2i", "2/3", "1/3", 0.2414]], "relaxed_in": "r²SCAN", "starting_structure": "a calculated one from the Open Quantum Materials Database"}, "ground_state": {"method": "r²SCAN", "program": "our DFT code", "energy_above_hull_meV_per_atom": 62, "magnetic_order": "none"}, "notes_on_the_results": {"notes": ["The gradient at Ni1 and Ni2 is less sure than the known error says. In our repeats of gradients over 0.3 × 10²¹ V/m² that passed our other checks, our DFT code's and VASP's sizes differed by over a quarter at 17 of 48 sites of Ni and 12 of 44 of Ir, against 4% of all others.", "At Ca, Ni1, Ni2 and Sn, a coarser mesh of k-points may change the gradient by up to a quarter, or by 0.04 × 10²¹ V/m² where it is small."]}, "run_times": {"this_property": ["Our DFT code, r²SCAN single point with electric field gradients (8 atoms, 3,249 k-points): 29 s on 16 vCPUs (AMD EPYC).", "Our DFT code, r²SCAN single point with electric field gradients (8 atoms, 1,575 k-points): 53 s on 4 vCPUs (AMD EPYC).", "Together these used 11 vCPU-minutes."]}}